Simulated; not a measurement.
{"formula": "Rb2PuTa3O12", "space_group": "R-3m", "property": "magnetic ground state among collinear orders", "method": {"name": "r²SCAN+U (U = 1 eV on Pu)", "program": "dft", "known_error": "Our tests don't give its error for the magnetic order of a compound of Np or Pu, and it can choose the wrong order, or give one to a crystal that really has none."}, "notes": ["The moments are spins alone, and a site's is that within a sphere whose radius is about 0.4 of its atom's shortest bond.", "A label such as O2 counts that element's sites, in the structure's order.", "The values with spin–orbit coupling rest on a further run, with no atom moved and the spins started along c. All the others leave it out. A small change in an actinide's spin doesn't show that the coupling matters little.", "The moments on plutonium are the spins alone, without the orbital moment, which opposes the spin and is usually as large or larger. The real moments on plutonium, and their order, may be quite different, or they may vanish.", "With spin–orbit coupling a gap in r²SCAN+U is usually too narrow, so it needn't be nearer the real one than the gap without."], "caution": "Some of these results are doubtful; see the notes after them.", "values": {"magnetic_order": "antiferromagnetic", "kind_of_order_is_decided_in_this_method": true, "net_moment_μB_per_formula_unit": 0.0, "site_moments_μB": {"Pu": [1.26, -1.26], "O2": [0.07, -0.07]}, "with_spin_orbit": {"sizes_of_spin_moments_μB": {"Pu": 1.15}}, "without_it_on_the_same_k_points": {"sizes_of_spin_moments_μB": {"Pu": 1.26}}, "list_of_orders": [{"order": "the ground state's order (spins opposed in none of the Pu–Pu pairs at 7.38 Å and all at 7.53 Å)", "energy_meV_per_magnetic_atom": -2.3}, {"order": "spins opposed in 2/3 of the Pu–Pu pairs at 7.38 Å and 2/3 at 7.53 Å", "energy_meV_per_magnetic_atom": -1.6}, {"order": "spins opposed in 2/3 of the Pu–Pu pairs at 7.38 Å and 1/3 at 7.53 Å", "energy_meV_per_magnetic_atom": -0.7}, {"order": "parallel spins", "energy_meV_per_magnetic_atom": 0}]}, "structure": {"cell": {"a": 7.381, "c": 18.632}, "sites": [["Rb", "6c", 0, 0, 0.3913], ["Pu", "3a", 0, 0, 0], ["Ta", "9d", 0.5, 0, 0.5], ["O", "18h", 0.1255, 0.8745, 0.1855], ["O", "18h", 0.1279, 0.8721, 0.9386]], "relaxed_in": "r²SCAN+U (U = 1 eV on Pu)", "starting_structure": "a calculated one from the Alexandria database"}, "ground_state": {"method": "r²SCAN+U", "program": "dft", "energy_above_hull_meV_per_atom": 50}, "notes_on_the_results": {"notes": ["By their coarse meshes of k-points, the list's energies can be several meV off.", "Spins are parallel out to 7.38 Å, and opposed in all of the Pu–Pu pairs at 7.53 Å and in all at 10.55 Å. The spins form alternating (001) layers, 6.2 Å apart. With its spins parallel, the net moment is 1.00 μB per formula unit, which counts the spin outside the spheres too.", "This is the lowest state found from five collinear starts. The list's distances and energies, per Pu, are from rougher runs with fewer k-points, on the structure relaxed from parallel spins. With the full k-points, and relaxed only where that promised a gain, this state lies 2.3 meV per Pu below parallel spins. Relaxing this order promised next to no gain, so its structure is the one to which the parallel start relaxed. The list leaves out the state without moments, which lies at +963.", "The electrons with a U may settle in several states, and this is the lowest that a search found in this cell.", "The ground state's band edges weren't searched for again with spin–orbit coupling, so its gap with that may be too wide."]}}